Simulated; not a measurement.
{"formula": "Ta6W5Fe", "space_group": "Immm", "property": "electric field gradients and quadrupole couplings", "method": {"name": "r²SCAN", "program": "dft", "known_error": "In our tests on 74 crystals, none a known magnet or with a U, 83 quadrupole couplings lay typically 10% from the measured ones, but small ones can be far off, and in four salts with nearly degenerate d orbitals Fe's Mössbauer splittings were mostly 1.6 to 3 times too large."}, "notes": ["The gradients are for atoms at rest. Vzz is the tensor's principal value of largest size. A coupling is the size of eQVzz/h, for the isotope's tabulated quadrupole moment Q (Stone, IAEA, INDC(NDS)-0833, 2021). A site's number counts its element's sites in the structure's order.", "Spin–orbit coupling is left out, which can move the gradients at and beside Ta and W. In our tests it moved some heavy elements' by next to nothing, and Bi's in Bi₂Se₃ by over half.", "We haven't compared a gradient at W1 and W3 with measurement, so the known error doesn't cover it.", "The gradients are those of the magnetic state, whose order, uneven filling of the orbitals or slight distortion can give a site a gradient or an asymmetry that the structure's symmetry forbids. Where it makes a site's atoms differ, the largest is given. An NQR line leaves out the hyperfine field of that order, which would split it.", "The remaining notes are on the crystal's structure and ground state.", "r²SCAN puts the magnetic metals Cr, Fe and Co too low in energy beside many of their compounds, so one that has been made can seem unstable, most of all where that element is among its competing phases.", "r²SCAN can give a metal moments that are too large, or that the real one lacks, and can choose the wrong order."], "caution": "Some of these results are doubtful; see the notes after them.", "values": {"sites": {"Ta1": {"Vzz_1e21_V_per_m2": 4.89, "asymmetry": 0.69, "Vzz_axis": "along a", "isotope": "181Ta", "quadrupole_coupling_size_MHz": 375, "highest_NQR_line_MHz": 76.2}, "Ta2": {"Vzz_1e21_V_per_m2": 3.64, "asymmetry": 0.33, "Vzz_axis": "along its bonds to Fe and W", "isotope": "181Ta", "quadrupole_coupling_size_MHz": 279, "highest_NQR_line_MHz": 59.1}, "W1": {"Vzz_1e21_V_per_m2": 15.8, "asymmetry": 0.23}, "W2": {"Vzz_1e21_V_per_m2": null}, "W3": {"Vzz_1e21_V_per_m2": -8.56, "asymmetry": 0.25}, "Fe": {"Vzz_1e21_V_per_m2": null}}}, "structure": {"cell": {"a": 4.533, "b": 6.407, "c": 13.587}, "sites": [["Ta", "4g", 0, 0.253, 0], ["Ta", "8l", 0, 0.2484, 0.3349], ["W", "2b", 0, 0.5, 0.5], ["W", "4i", 0, 0, 0.1662], ["W", "4j", 0.5, 0, 0.3339], ["Fe", "2c", 0.5, 0.5, 0]], "relaxed_in": "r²SCAN", "starting_structure": "a calculated one from the Alexandria database"}, "ground_state": {"method": "r²SCAN", "program": "dft", "energy_above_hull_meV_per_atom": 39, "magnetic_order": "antiferromagnetic"}, "notes_on_the_results": {"notes": ["In 10²¹ V/m², Vzz comes out as −0.99 (asymmetry 0.91) at W2 and +0.25 (asymmetry 0.92) at Fe. That isn't given as a value, since it changes much with the k-points.", "At Ta1, a coarser mesh of k-points changes the gradient by 6%.", "At Ta2, a coarser mesh of k-points changes the gradient by 8%.", "By Löwdin's projections, Ta1's d orbitals hold 4.08 electrons, and dxy + dx²−y² − (dxz + dyz)/2 − dz² is +0.08, with z along the axis of Vzz; Ta2's d orbitals hold 4.09 electrons, and dxy + dx²−y² − (dxz + dyz)/2 − dz² is +0.07, with z along the axis of Vzz. These counts move charge from anions to cations, so they compare only between sites with like neighbours, and to about 0.03 electron. A positive imbalance makes Vzz more positive, but uneven p orbitals, which aren't counted, often outweigh it.", "At W1 and W3, a coarser mesh of k-points may change the gradient by up to a quarter, or by 0.04 × 10²¹ V/m² where it is small.", "Where the asymmetry is near 1, Vzz's sign and axis say little."]}, "run_times": {"this_property": ["r²SCAN single point with electric field gradients, 2 runs (24 atoms, spin-polarised): 2.0 min (240 k-points) and 3.3 min (480 k-points) on 16 vCPUs (AMD EPYC).", "r²SCAN single point (24 atoms, 240 k-points, spin-polarised): 2.2 min on 16 vCPUs (AMD EPYC).", "Together these used 2.0 vCPU-hours."]}}